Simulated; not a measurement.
{"formula": "Sr2Zn3(PO4)2(TeO3)2", "space_group": "P2_1/c", "property": "lattice thermal conductivity", "of": {"temperature_K": 300}, "method": {"name": "harmonic phonons by finite displacements in r²SCAN", "program": "Our DFT code for the forces and phonopy 4.13 for the interpolation, with our own scripts for the force constants and sums", "known_error": "In our tests of r²SCAN, 11 of 136 crystals with a measured structure had an imaginary mode, and in 7 crystals whose lowest mode was at 20i to 73i cm⁻¹, VASP's lay within 9 cm⁻¹ of it."}, "notes": ["The values leave out spin–orbit coupling.", "The remaining notes are on the crystal's structure and ground state.", "The gap in r²SCAN is typically 20 to 30% too narrow, by our tests."], "caution": "Some of these results are doubtful; see the notes after them.", "structure": {"cell": {"a": 5.232, "b": 7.83, "c": 15.321, "beta": 90.85}, "sites": [["Sr", "4e", 0.4998, 0.0487, 0.7984], ["Zn", "2a", 0, 0, 0], ["Zn", "4e", 0.0111, 0.1128, 0.3827], ["P", "4e", 0.0476, 0.2389, 0.1932], ["Te", "4e", 0.4901, 0.2284, 0.5087], ["O", "4e", 0.1147, 0.1097, 0.1216], ["O", "4e", 0.1596, 0.0842, 0.67], ["O", "4e", 0.2035, 0.1844, 0.2767], ["O", "4e", 0.2381, 0.7426, 0.2888], ["O", "4e", 0.2482, 0.7357, 0.5735], ["O", "4e", 0.2921, 0.0486, 0.4595], ["O", "4e", 0.2937, 0.1031, 0.9467]], "relaxed_in": "r²SCAN", "starting_structure": "a measured one from the Crystallography Open Database"}, "values": {"conductivity_W_per_m_K": null}, "ground_state": {"method": "r²SCAN", "program": "our DFT code", "energy_above_hull_meV_per_atom": 0, "magnetic_order": "none"}, "notes_on_the_results": {"notes": ["No conductivity was calculated, since the Boltzmann equation needs every phonon to be real.", "There are imaginary modes at 8 of the 8 wavevectors that were calculated. The lowest calculated mode is 66i cm⁻¹ at Γ. It has 56% of its kinetic energy on Zn and 34% on O. So the crystal would distort at 0 K, unless zero-point motion prevents it. Heat can make such a structure stable, which harmonic phonons can't show."]}, "run_times": {"this_property": ["Our DFT code, r²SCAN single point, 321 runs: from 19 s (46 atoms, 32 k-points) to 2.5 min (92 atoms, 16 k-points) on 16 vCPUs (AMD EPYC), summing to 4.0 h.", "Our DFT code, r²SCAN DFPT permittivity and Born charges with their ground state (46 atoms, 16 k-points, further k-points of its own for the field's response): 55 s on 16 vCPUs (AMD EPYC).", "phonopy, phonon spectrum and thermal properties from given force constants (46 atoms): 48 s on 4 vCPUs (Intel Xeon).", "phonopy, phonon density of states from given force constants (46 atoms): 5 s on 4 vCPUs (Intel Xeon).", "Together these used 64 vCPU-hours."]}}